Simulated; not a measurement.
{"formula": "CsAg2BrCl2", "space_group": "P2_1/m", "property": "Bader charges", "method": {"name": "r²SCAN+rVV10, with Bader's analysis of the density", "program": "our DFT code", "known_error": "In our tests on over 100 crystals, our DFT code's and VASP's mean charges of an element differed by 0.01 e in the median, and by about 0.3 e at most, in perchlorates, where our DFT code's match a calculation with all the electrons."}, "notes": ["A Bader charge is not an oxidation state: in a salt it's usually smaller, and in an alloy it also counts how the atoms share the space.", "Our own script averages the atoms' charges, and gives any maximum of the density on a bond between two like atoms of a non-metal or metalloid to those atoms.", "The remaining notes are on the crystal's structure and ground state.", "r²SCAN+rVV10 puts Cu's and Ag's filled d levels too high, so such a compound's gap is typically 1 to 2 eV too narrow, and can close."], "values": {"mean_charges_e": {"Cs": 0.87, "Ag": 0.47, "Br": -0.49, "Cl": -0.66}, "mean_basin_volumes_Å3": {"Cs": 37.8, "Ag": 20.3, "Br": 32.6, "Cl": 30.9}}, "structure": {"cell": {"a": 7.719, "b": 5.895, "c": 7.918, "beta": 106.49}, "sites": [["Cs", "2e", 0.1469, 0.25, 0.3121], ["Ag", "4f", 0.4016, 0.0034, 0.8133], ["Br", "2e", 0.7125, 0.25, 0.9292], ["Cl", "2e", 0.1106, 0.25, 0.7457], ["Cl", "2e", 0.6229, 0.25, 0.4506]], "relaxed_in": "r²SCAN+rVV10", "starting_structure": "a calculated one from the Alexandria database"}, "ground_state": {"method": "r²SCAN+rVV10", "program": "our DFT code", "energy_above_hull_meV_per_atom": 27, "magnetic_order": "none"}, "run_times": {"this_property": ["Our DFT code, r²SCAN+rVV10 single point with Bader charges (12 atoms, 120 k-points): 9 s on 16 vCPUs (AMD EPYC)."]}}